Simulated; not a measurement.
{"series": "on AlN(10-10), with one NH₂ on each top Al and one H on each top N: first AlMe₂(OiPr) monomer binds at N–H and loses Me as CH₄; and in this step the radical NH₂ takes a hydrogen from the grafted group's L", "what_changes": "which ligand L reacts", "about": "These values are gathered from the members' own records, and the series may have further members that aren't given here. A pair of members is compared in the methods that have both. The methods disagree on it if two put it in opposite orders, each by more than any stated margin, and it's otherwise too close to tell if one is within that margin. Signs are counted likewise. A percentage is null where the mean size is within the margin. Agreement between methods doesn't show that they're right.", "quantities": [{"quantity": "the largest rise on the whole way from the reactants to the products, any desorption included, in eV", "methods_and_checks": ["Plane-wave PAW DFT on slabs in VASP 6.6.1, with no zero-point terms. A learned potential proposed the structures, r²SCAN+rVV10 converged them, and any other method is a single point on those. This sort of step hasn't been checked against measurements. Where 17 of our saddles' energies from the gas were set against experiments, mostly for small molecules on silicon and metals, r²SCAN+rVV10 was off by 0.38 eV on average (70% of their mean size), and too low in 16. On the same structures the error was 0.30 eV (55%) in rev-vdW-DF2, 0.28 eV (51%) in RPBE. These checks, and any counts of repeated searches, are from calculations in our DFT code, another code. On our DFT code's structures for 81 cases, VASP's barriers and energies differed from that code's by a mean 0.016 eV in r²SCAN+rVV10 (1.4% of their mean size), by 0.009 eV or less in HSE06-D3(BJ) and RPBE (under 1%), and by 0.031 eV in rev-vdW-DF2 (3%). In the 38 quickest of 64 cases that were repeated whole, r²SCAN+rVV10's values differed by a median 0.013 eV (1%). But three of those searches ended with another path or site, and had values up to fourfold, or 1.5 eV, apart. RPBE has no dispersion term, so can put a state that dispersion binds, as it does a large adsorbed molecule, far too high. The methods' agreement is therefore also counted without it."], "members": [{"member": "Me", "note": "Its radical was aimed by rule, with no wider search. Its adsorption energy and barrier count from a deeper well that another case found, whereas most aimed steps' count from their own path's start.", "r²SCAN+rVV10": 0.36, "HSE06-D3(BJ)": 0.39, "rev-vdW-DF2": 0.27, "RPBE": 0.16}, {"member": "OiPr", "note": "No saddle was found. Its radical was aimed by rule, with no wider search.", "r²SCAN+rVV10": 0.28, "HSE06-D3(BJ)": 0.26, "rev-vdW-DF2": 0.27, "RPBE": 0.0}], "agreement": {"margin": 0.03, "all methods but RPBE": {"on_each_member's_sign": {"agree": 2, "disagree": 0}, "on_each_pair's_order": {"agree": 0, "disagree": 0, "too_close_to_tell": 1}}, "all methods": {"on_each_member's_sign": {"agree": 1, "disagree": 0, "too_close_to_tell": 1}, "on_each_pair's_order": {"agree": 0, "disagree": 0, "too_close_to_tell": 1}}, "HSE06-D3(BJ) against r²SCAN+rVV10": {"on_each_member's_sign": {"agree": 2, "disagree": 0}, "on_each_pair's_order": {"agree": 1, "disagree": 0}, "mean_difference": 0.005, "mean_absolute_difference_as_percent_of_the_mean_size": 7.8, "mean_absolute_difference_in_changes_between_members_as_percent_of_their_mean_size": 62.5}, "rev-vdW-DF2 against r²SCAN+rVV10": {"on_each_member's_sign": {"agree": 2, "disagree": 0}, "on_each_pair's_order": {"agree": 0, "disagree": 0, "too_close_to_tell": 1}, "mean_difference": -0.05, "mean_absolute_difference_as_percent_of_the_mean_size": 15.6, "mean_absolute_difference_in_changes_between_members_as_percent_of_their_mean_size": 100.0}, "RPBE against r²SCAN+rVV10": {"on_each_member's_sign": {"agree": 1, "disagree": 0, "too_close_to_tell": 1}, "on_each_pair's_order": {"agree": 1, "disagree": 0}, "mean_difference": -0.24, "mean_absolute_difference_as_percent_of_the_mean_size": 75.0, "mean_absolute_difference_in_changes_between_members_as_percent_of_their_mean_size": 100.0}}}, {"quantity": "the reaction energy, in eV", "methods_and_checks": ["Plane-wave PAW DFT on slabs in VASP 6.6.1, with no zero-point terms. A learned potential proposed the structures, r²SCAN+rVV10 converged them, and any other method is a single point on those. This sort of step hasn't been checked against measurements. Where 17 of our saddles' energies from the gas were set against experiments, mostly for small molecules on silicon and metals, r²SCAN+rVV10 was off by 0.38 eV on average (70% of their mean size), and too low in 16. On the same structures the error was 0.30 eV (55%) in rev-vdW-DF2, 0.28 eV (51%) in RPBE. These checks, and any counts of repeated searches, are from calculations in our DFT code, another code. On our DFT code's structures for 81 cases, VASP's barriers and energies differed from that code's by a mean 0.016 eV in r²SCAN+rVV10 (1.4% of their mean size), by 0.009 eV or less in HSE06-D3(BJ) and RPBE (under 1%), and by 0.031 eV in rev-vdW-DF2 (3%). In the 38 quickest of 64 cases that were repeated whole, r²SCAN+rVV10's values differed by a median 0.013 eV (1%). But three of those searches ended with another path or site, and had values up to fourfold, or 1.5 eV, apart. RPBE has no dispersion term, so can put a state that dispersion binds, as it does a large adsorbed molecule, far too high. The methods' agreement is therefore also counted without it."], "members": [{"member": "Me", "note": "Its radical was aimed by rule, with no wider search. Its adsorption energy and barrier count from a deeper well that another case found, whereas most aimed steps' count from their own path's start.", "r²SCAN+rVV10": -0.46, "HSE06-D3(BJ)": -0.46, "rev-vdW-DF2": -0.51, "RPBE": -0.5}, {"member": "OiPr", "note": "Its radical was aimed by rule, with no wider search.", "r²SCAN+rVV10": -0.78, "HSE06-D3(BJ)": -0.8, "rev-vdW-DF2": -0.87, "RPBE": -0.88}], "agreement": {"margin": 0.03, "all methods but RPBE": {"on_each_member's_sign": {"agree": 2, "disagree": 0}, "on_each_pair's_order": {"agree": 1, "disagree": 0}}, "all methods": {"on_each_member's_sign": {"agree": 2, "disagree": 0}, "on_each_pair's_order": {"agree": 1, "disagree": 0}}, "HSE06-D3(BJ) against r²SCAN+rVV10": {"on_each_member's_sign": {"agree": 2, "disagree": 0}, "on_each_pair's_order": {"agree": 1, "disagree": 0}, "mean_difference": -0.01, "mean_absolute_difference_as_percent_of_the_mean_size": 1.6, "mean_absolute_difference_in_changes_between_members_as_percent_of_their_mean_size": 6.3}, "rev-vdW-DF2 against r²SCAN+rVV10": {"on_each_member's_sign": {"agree": 2, "disagree": 0}, "on_each_pair's_order": {"agree": 1, "disagree": 0}, "mean_difference": -0.07, "mean_absolute_difference_as_percent_of_the_mean_size": 11.3, "mean_absolute_difference_in_changes_between_members_as_percent_of_their_mean_size": 12.5}, "RPBE against r²SCAN+rVV10": {"on_each_member's_sign": {"agree": 2, "disagree": 0}, "on_each_pair's_order": {"agree": 1, "disagree": 0}, "mean_difference": -0.07, "mean_absolute_difference_as_percent_of_the_mean_size": 11.3, "mean_absolute_difference_in_changes_between_members_as_percent_of_their_mean_size": 18.8}}}]}